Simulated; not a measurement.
{"formula": "TiZn7", "space_group": "R-3m", "property": "optical response and colour of a metal", "method": {"name": "r²SCAN", "program": "dft", "known_error": "In our tests on 21 metals, its reflectance near 633 nm missed the measured one by 4 percentage points in the median, but by 19 to 28 in copper, TiN and AuAl₂, and in an earlier test by 38 in VN."}, "notes": ["The spectrum is that of independent particles, without local fields or spin–orbit coupling. The free electrons' damping isn't calculated, but taken as 0.1 eV. The transitions between bands are smeared by 0.1 eV, and their lifetimes, which would smooth peaks and dips, are left out.", "A reflectance is a flat surface's at normal incidence, and the colour is that of its mirror reflection in daylight. They and ε are means over polarisations. The film is free-standing and has that mean ε, and the sunlight is AM1.5G. The sphere is far smaller than the wavelength, and a value for a range is a mean over photon energy.", "The lowest plasmon is taken as the first energy at which ε₁ rises through zero with an ε₂ under 2, or under 5 if that zero is sharp. The strongest peak of energy loss can lie far higher. Over 8 eV ε₁ often grazes zero, so the plasmon can be many eV wide, and another zero could have counted. Its energy hasn't been tested against measurement."], "structure": {"cell": {"a": 4.218, "c": 22.605}, "sites": [["Ti", "3a", 0, 0, 0], ["Zn", "3b", 0, 0, 0.5], ["Zn", "6c", 0, 0, 0.1241], ["Zn", "6c", 0, 0, 0.26], ["Zn", "6c", 0, 0, 0.384]], "relaxed_in": "r²SCAN", "starting_structure": "a calculated one from the Alexandria database"}, "values": {"unscreened_plasma_energy_of_free_electrons_eV": 4.15, "least_unscreened_plasma_energy_over_polarisations_eV": 3.41, "polarisation_of_plasmon_and_onset": "across c", "lowest_plasmon_eV": 13.57, "interband_onset_eV": null, "reflectance_percent": {"450 nm": 63, "550 nm": 59, "633 nm": 59, "650 nm": 59}, "permittivity_at_633_nm": {"ε1": 5.4, "ε2": 32}, "interband_ε2": {"0.5 eV": 40, "0.75 eV": 38, "1 eV": 38, "1.25 eV": 33, "1.5 eV": 34, "2 eV": 31, "3 eV": 31, "5 eV": 4.4}, "colour_CIELAB": {"L*": 81, "a*": 1, "b*": -3, "C*": 3}, "sunlight_absorbed_by_an_opaque_piece_percent": 39, "daylight_through_a_10_nm_film_percent": 13, "width_of_hyperbolic_range_eV": 0.0, "absorption_of_a_small_sphere_in_water_um2_per_um3": {"400 to 700 nm": 7.6, "700 to 1350 nm": 3.6}, "mean_interband_ε2_from_800_to_2500_nm": 36}, "ground_state": {"method": "r²SCAN", "program": "dft", "energy_above_hull_meV_per_atom": 71, "magnetic_order": "none"}, "notes_on_the_results": {"notes": ["The free electrons' plasma energy is 4.15 eV (4.5 across c and 3.4 along c). The plasmon is given for light polarised across c, where the crystal conducts best. That polarisation's ε₁ first rises through zero at 0.83 eV, but with an ε₂ of 30 that is too damped to count as a plasmon. The lowest zero that is sharp, or has little loss, is the plasmon at 13.57 eV.", "For light polarised across c, the ε₂ of the transitions between bands is already over 1 at 0.3 eV, the lowest energy that is looked at, so no onset is given. A clear window, in which it stays under 1 just above the plasmon, is looked for only where the plasmon lies under 5 eV.", "At 633 nm, by axis, ε is 9.8 + 29i across c and −3.4 + 40i along c. Depending on the polarisation, it reflects 56% across c and 65% along c, a contrast of 10 points by the unrounded values.", "The absorption of a small sphere of it in water has no strong, clear peak between 0.5 and 5 eV, but rises to 43 μm² per μm³ by 5 eV. The sphere's plasmon needs ε₁ near −3.5 and a small ε₂.", "From 1.84 eV to 2.29 eV, ε₁ is negative for one polarisation and positive for another, and that is the widest of several such stretches. But to count as hyperbolic it has to be larger in size than ε₂ in both, and no such range is 0.05 eV wide. Within that stretch it comes nearest at 2.04 eV, where ε is 11 + 29i across c and −3.3 + 37i along c."]}, "run_times": {"this_property": ["r²SCAN single point with independent-particle optics (8 atoms, 500 k-points, 91 bands, k·p interpolation between the k-points): 28 s on 4 vCPUs (AMD EPYC)."]}}